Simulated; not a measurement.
{"formula": "Sc4C2F3", "space_group": "P-3m1", "property": "orbital make-up of the electronic states", "method": {"name": "r²SCAN+rVV10, with Löwdin's projections of the states", "program": "our DFT code", "known_error": "In our tests on 61 crystals, our DFT code and VASP agreed within 0.05 eV on a centre and 1 point on a share nine times in ten, but another choice of orbitals often changes a share by 10 to 60% of itself, and typically moves a centre by 0.1 eV, or by 0.3 for an early metal's d and 0.7 for a metal's p."}, "notes": ["Our DFT code projects the states on free atoms' orbitals, made orthogonal by Löwdin's method, and our own script averages over energy, so counts and shares are approximate.", "A shell's centre is the mean energy of the middle 80% of its filled states, over all its element's atoms, and its marks are the means around their 10% and 90% points. Its count includes its share of the bonds, so a formally empty shell has one too.", "What a shell has below the lowest energy that is counted, as in the 2s bands of N, O and F, is left out, so its count can be short.", "Energies are from the Fermi level, and states are counted down to −12 eV. A shell may have gaps between its marks, so its centre is a mean and needn't be a level. Weight in a distant band can pull a mark far out, and the centre too.", "Densities of states are of both spins, and are converged to about 5%, except beside narrow peaks and in dips. Those at the Fermi level are averaged over about 0.1 eV, so beside a steep edge they take in its tail.", "The rest of the states lies in shells that aren't named, such as most elements' outer s, or in no orbital, as between the atoms. Most metals' empty p shells aren't projected on, so their neighbours' counts and shares take in part of that weight.", "The d shell of Sc is wide enough to take in part of the neighbours' states, so its weight in the filled states and at the Fermi level can be too high."], "values": {"filled_shells": {"Sc 3d": {"electrons_per_atom": 1.6, "centre_eV": -3.76, "lower_mark_eV": -9.7, "upper_mark_eV": -0.7}, "C 2p": {"electrons_per_atom": 3.5, "centre_eV": -2.94, "lower_mark_eV": -3.8, "upper_mark_eV": -2.1}, "F 2p": {"electrons_per_atom": 5.6, "centre_eV": -8.23, "lower_mark_eV": -9.8, "upper_mark_eV": -7.2}}, "states_at_the_fermi_level_per_eV_per_atom": 0.29, "mean_states_per_eV_per_atom_in_ranges_from_the_fermi_level": {"−1.5 to 0 eV": 0.074, "−0.3 to 0 eV": 0.24, "0 to 0.3 eV": 0.41, "0 to 1.5 eV": 0.44}, "shares_at_the_fermi_level_percent": {"Sc 3d": 87, "F 2p": 4, "C 2p": 4, "the rest": 5}, "states_at_the_fermi_level_per_eV_per_atom_of_its_element": {"Sc 3d": 0.58, "C 2p": 0.047, "F 2p": 0.032}}, "structure": {"cell": {"a": 3.278, "c": 12.459}, "sites": [["Sc", "2c", 0, 0, 0.3203], ["Sc", "2d", "1/3", "2/3", 0.1247], ["C", "2d", "1/3", "2/3", 0.7844], ["F", "1a", 0, 0, 0], ["F", "2d", "1/3", "2/3", 0.4105]], "relaxed_in": "r²SCAN+rVV10", "starting_structure": "a calculated one from the Alexandria database"}, "ground_state": {"method": "r²SCAN+rVV10", "program": "our DFT code", "energy_above_hull_meV_per_atom": 49, "magnetic_order": "none"}, "notes_on_the_results": {"notes": ["Within 1.5 eV of the Fermi level the density of states, per eV and atom and averaged over about 0.1 eV, is highest (0.74) at +1.45 eV. Unaveraged, it is under 0.002, as in a gap or a very light band, from about −1.88 to −0.68 eV."]}, "run_times": {"this_property": ["Our DFT code, r²SCAN+rVV10 single point with density of states (9 atoms, 432 k-points, 3,174-point k-mesh for the density of states): 12 s on 16 vCPUs (AMD EPYC)."]}}